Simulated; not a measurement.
{"formula": "Ca2Au6Sn", "space_group": "P-3m1", "property": "orbital make-up of the electronic states", "method": {"name": "r²SCAN, with Löwdin's projections of the states", "program": "our DFT code", "known_error": "In our tests on 61 crystals, our DFT code and VASP agreed within 0.05 eV on a centre and 1 point on a share nine times in ten, but another choice of orbitals often changes a share by 10 to 60% of itself, and typically moves a centre by 0.1 eV, or by 0.3 for an early metal's d and 0.7 for a metal's p."}, "notes": ["Our DFT code projects the states on free atoms' orbitals, made orthogonal by Löwdin's method, and our own script averages over energy, so counts and shares are approximate.", "A shell's centre is the mean energy of the middle 80% of its filled states, over all its element's atoms, and its marks are the means around their 10% and 90% points. Its count includes its share of the bonds, so a formally empty shell has one too.", "Energies are from the Fermi level, and states are counted down to −12 eV, or −17 for Sn 5s and Sn 5p. A shell may have gaps between its marks, so its centre is a mean and needn't be a level. Weight in a distant band can pull a mark far out, and the centre too.", "Densities of states are of both spins, and are converged to about 5%, except beside narrow peaks and in dips. Those at the Fermi level are averaged over about 0.1 eV, so beside a steep edge they take in its tail.", "The empty d shell of Ca is projected on for the shares, and not for the counts.", "The d shell of Ca is wide enough to take in part of the neighbours' states, so its weight at the Fermi level can be too high.", "These states are calculated without spin–orbit coupling, which would split Au 5d and Sn 5p."], "caution": "Some of these results are doubtful; see the notes after them.", "structure": {"cell": {"a": 6.352, "c": 5.568}, "sites": [["Ca", "2d", "1/3", "2/3", 0.167], ["Au", "6i", 0.1871, 0.8129, 0.676], ["Sn", "1a", 0, 0, 0]], "relaxed_in": "r²SCAN", "starting_structure": "a calculated one from the Alexandria database"}, "values": {"filled_shells": {"Au 5d": {"electrons_per_atom": 9.8, "centre_eV": -4.51, "lower_mark_eV": -5.9, "upper_mark_eV": -2.9}, "Sn 5s": {"electrons_per_atom": 1.6, "centre_eV": -7.68, "lower_mark_eV": -9.4, "upper_mark_eV": -1.6}, "Sn 5p": {"electrons_per_atom": 3.2, "centre_eV": -3.39, "lower_mark_eV": -6.4, "upper_mark_eV": -0.7}}, "states_at_the_fermi_level_per_eV_per_atom": 0.3, "mean_states_per_eV_per_atom_in_ranges_from_the_fermi_level": {"−1.5 to 0 eV": 0.34, "−0.3 to 0 eV": 0.36, "0 to 0.3 eV": 0.29, "0 to 1.5 eV": 0.36}, "shares_at_the_fermi_level_percent": {"Ca 3d": 19, "Sn 5p": 16, "Au 5d": 14, "Sn 5s": 4, "the rest": 47}, "states_at_the_fermi_level_per_eV_per_atom_of_its_element": {"Ca 3d": 0.26, "Au 5d": 0.062, "Sn 5s": 0.11, "Sn 5p": 0.43}}, "ground_state": {"method": "r²SCAN", "program": "our DFT code", "energy_above_hull_meV_per_atom": 6, "magnetic_order": "none"}, "notes_on_the_results": {"notes": ["Within 1.5 eV of the Fermi level the density of states, per eV and atom and averaged over about 0.1 eV, is highest (0.50) at +1.05 eV. Within 1.5 eV of the Fermi level it is lowest (0.27) at −0.65 eV.", "The rest of the states lies in shells that aren't named, such as most elements' outer s, or in no orbital, as between the atoms. At the Fermi level it is so large that the named shells are a poor description. Most metals' empty p shells aren't projected on, so their neighbours' counts and shares take in part of that weight."]}, "run_times": {"this_property": ["Our DFT code, r²SCAN single point with density of states, 2 runs (9 atoms, 7×7×7 k-mesh, 12×12×12 k-mesh for the density of states): 18 to 20 s each on 16 vCPUs (AMD EPYC).", "Of these, the runs added for the analysis of the shells (methods run: r²SCAN) used 4.8 vCPU-minutes.", "Of these, the runs added for the analysis of the Fermi level (methods run: r²SCAN) used 5.3 vCPU-minutes.", "A calculation may also rest on runs that weren't added for it."]}}